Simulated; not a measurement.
{"compound": "Gd(C13H32N3Si2)(hmds)2", "formula": "C25H68GdN5Si6", "g_per_mol": 764.6, "ligands_with_charges_guessed_from_their_bond_lengths": {"C13H32N3Si2": "CC(C)N=C([N-]C(C)C)N([Si](C)(C)C)[Si](C)(C)C, bound by 2 N in the start", "hmds": "C[Si](C)(C)[N-][Si](C)(C)C, bound by 1 N in the start"}, "crystal": "This packing is hypothetical. The start is the measured structure of Ce(C13H32N3Si2)(hmds)2 (at 100 K, Yin et al., 2015, doi:10.1021/jacs.5b05411; COD 4124167), with its Ce replaced by Gd. A real crystal of the compound, if there is one, may pack or join in another way, which would probably make it less volatile. As it's used here, it's in P2_1/c and is made of molecules, with 4 C25H68GdN5Si6 in a primitive cell.", "method": "Plane-wave PAW DFT in VASP 6.6.1, at 520 eV, without spin–orbit coupling. rev-vdW-DF2 relaxed the crystal, with its cell and in its starting symmetry unless a mode at Γ proved clearly unstable, and the free molecule. r²SCAN-D4, r²SCAN+rVV10 and, in all but the dearest crystals, PBE0-D4 are single points on those structures. The compound is taken to stay this crystal and to evaporate whole: melting, other crystal forms, the loss of a ligand and decomposition weren't calculated, so a value doesn't show that it can be sublimed. Each molecule is in a cube that keeps it over 9 Å from its images, with a dipole correction. The crystal's k-mesh is 2×1×1 for its energies, in a primitive cell of 8.8×17.6×25.5 Å, and repeats over at least 10.5 Å for its relaxation. PBE0's exact exchange is cut off at 7 Å in both phases. No larger or smaller molecule was tried in the vapour. Its vibrations weren't calculated, so it has no vapour pressure, and the crystal's stability is untested.", "known_errors": ["In a check against measurements, rev-vdW-DF2 met our marks for enthalpies and temperatures, but missed our mark for changes between like compounds. They're mostly halides, carbonyls, cyclopentadienyls and β-diketonates, with no amide or alkoxide. Some vibrations, single points and gases' shapes were redone after its first scores.", "On 69 measured crystals the enthalpy's mean error was 13% in rev-vdW-DF2, 13% in r²SCAN-D4, 19% in r²SCAN+rVV10 and 11% in PBE0-D4, with biases of +8%, +3%, +17% and +3%. Part of that is the measurements', as two of one compound differ by 13% on average, in the 39 that have several. In rev-vdW-DF2 the change between 92 like pairs was off by 14 kJ/mol (81% of its mean size), with the right sign in 40 of the 53 changes of 10 kJ/mol or more.", "On 29, the kelvins at which a measured pressure is reached were off by 8%, 12%, 8% and 12%, in that order of methods, and the pressures by a mean 1.0, 1.6, 1.0 and 1.7 powers of ten. For the 16 metal-organics, hypothetical packings included, log10 of the calculated pressure over the measured one averaged +1.2, +1.9, +0.1 and +2.4, and 9 M(acac)3's entropies of sublimation were 12 to 20% too high, which r²SCAN+rVV10's high enthalpies offset.", "Hypothetical packings were off by 24% in 25 enthalpies and 15% in 6 temperatures, in rev-vdW-DF2. The worst temperature, ZrBr4's, was off by -44%.", "A second DFT program, our DFT code, repeated 44 early crystals' static energies on the same structures. It differed by a mean 1.5% in r²SCAN+rVV10, but was always lower in rev-vdW-DF2: by 4 to 7% for compounds with carbon, and by up to 18% for halides.", "In small crystals, 680 eV (six tested) or finer grids (five) moved the static energies by 0.6% at most. Another 3 Å on the least vacuum and the mesh's least repeat (eleven) moved them by up to 0.3%, or 2% in SbI3. A larger cell for the vibrations moved six crystals' entropies by up to 1.6%, and their lowest optical modes by up to 7%, but in 39 whose first cell had forces of over 0.04 eV/Å it moved the entropy by up to 6%, and in 17 of those a low mode by 10 to 58%. ", "For a random 30 early molecules of over 35 atoms, a longer search of the gas's shapes, from another seed, gained at most 0.6 kJ/mol (0.3% of the static energy). "], "spin": {"net_unpaired_electrons": "0", "about": "No other spin of the crystal's own molecule was calculated. The 4f shell of Gd is held in the core, and isn't counted."}, "sublimation": [{"change": "Gd(C13H32N3Si2)(hmds)2, crystal → Gd(C13H32N3Si2)(hmds)2, gas", "static_energy_kJ_per_mol": {"rev-vdW-DF2": 164.1, "r²SCAN-D4": 138.4, "r²SCAN+rVV10": 161.8, "PBE0-D4": 134.8, "range": "29.3 kJ/mol, 20% of their mean size"}, "enthalpy_at_298_K_kJ_per_mol_guessed_as_2RT_less": {"rev-vdW-DF2": 159.1, "r²SCAN-D4": 133.4, "r²SCAN+rVV10": 156.8, "PBE0-D4": 129.9, "range": "29.2 kJ/mol, 20% of their mean size"}}], "parts_of_the_first_static_energy_kJ_per_mol": {"parting_the_rigid_molecules_in_rev-vdW-DF2": 180.1, "their_relaxing_in_the_gas_in_rev-vdW-DF2": -16.0, "the_D4_term_of_r²SCAN-D4": 113.8, "the_D4_term_of_PBE0-D4": 174.2}, "in_rev-vdW-DF2": {"mean_bonds_Å": {"relaxed_crystal": {"Gd–N": 2.316}, "gas": {"Gd–N": 2.311}}, "crystal": {"density_g_per_cm3": 1.285, "short_contacts_between_molecules_Å": {"C···H": 2.76, "H···H": 2.19, "C···C": 3.64}, "space_group": "P2_1/c", "hall_symbol": "-P 2ybc", "cell_Å_and_degrees": [8.811, 17.61, 26.739, 90.0, 107.742, 90.0], "fractional_sites": "Gd 0.2985 0.2518 0.3434; Si 0.2757 0.3131 0.1489; Si 0.0014 0.1979 0.1376; Si 0.5382 0.1260 0.4339; Si 0.1866 0.0856 0.3845; Si 0.5589 0.4152 0.3809; Si 0.2958 0.3765 0.4291; N 0.1614 0.2534 0.1774; N 0.1200 0.2883 0.2602; N 0.3332 0.2146 0.2636; N 0.3492 0.1442 0.3926; N 0.4068 0.3582 0.3875; C 0.8358 0.3215 0.2333; C 0.0461 0.4208 0.2678; C 0.3624 0.0760 0.2594; C 0.5921 0.1626 0.2654; C 0.0039 0.3471 0.2362; C 0.4114 0.1537 0.2435; C 0.3519 0.3953 0.1944; C 0.1455 0.3515 0.0845; C 0.4461 0.2624 0.1350; C 0.9281 0.1320 0.1804; C 0.0758 0.1407 0.0904; C 0.8279 0.2563 0.0976; C 0.6330 0.0394 0.4141; C 0.6772 0.2071 0.4320; C 0.5430 0.1135 0.5044; C 0.0167 0.1275 0.3297; C 0.2154 0.9849 0.3651; C 0.1153 0.0782 0.4442; C 0.6616 0.3674 0.3368; C 0.7179 0.4353 0.4452; C 0.4858 0.5113 0.3518; C 0.2016 0.4735 0.4223; C 0.4056 0.3594 0.5007; C 0.2033 0.2516 0.2332; C 0.1209 0.3067 0.4111; H 0.7996 0.2715 0.2079; H 0.7479 0.3669 0.2179; H 0.8317 0.3062 0.2728; H 0.0363 0.4129 0.3077; H 0.9643 0.4669 0.2488; H 0.1690 0.4388 0.2719; H 0.3938 0.0728 0.3026; H 0.4241 0.0296 0.2458; H 0.2331 0.0669 0.2430; H 0.6306 0.2191 0.2567; H 0.6536 0.1195 0.2488; H 0.6311 0.1555 0.3085; H 0.0076 0.3579 0.1958; H 0.3758 0.1570 0.2002; H 0.2555 0.4359 0.1932; H 0.4439 0.4260 0.1823; H 0.4054 0.3772 0.2355; H 0.1004 0.3074 0.0544; H 0.2187 0.3907 0.0693; H 0.0429 0.3839 0.0886; H 0.5366 0.2425 0.1708; H 0.5054 0.3016 0.1147; H 0.4050 0.2129 0.1092; H 0.0088 0.0836 0.1944; H 0.8116 0.1088 0.1573; H 0.9112 0.1609 0.2148; H 0.1239 0.1769 0.0651; H 0.9765 0.1076 0.0644; H 0.1699 0.1004 0.1109; H 0.7975 0.3032 0.1201; H 0.7221 0.2193 0.0841; H 0.8491 0.2807 0.0625; H 0.5613 0.9875 0.4120; H 0.7512 0.0292 0.4429; H 0.6509 0.0475 0.3753; H 0.6846 0.2174 0.3921; H 0.7988 0.1919 0.4566; H 0.6435 0.2608 0.4469; H 0.4897 0.1627 0.5184; H 0.6667 0.1075 0.5301; H 0.4766 0.0625 0.5095; H 0.9648 0.1796 0.3409; H 0.9183 0.0859 0.3179; H 0.0498 0.1397 0.2938; H 0.2526 0.9823 0.3294; H 0.1024 0.9533 0.3574; H 0.3055 0.9548 0.3965; H 0.2029 0.0485 0.4767; H 0.0031 0.0455 0.4345; H 0.0927 0.1342 0.4590; H 0.7474 0.3244 0.3586; H 0.7286 0.4095 0.3213; H 0.5785 0.3387 0.3026; H 0.6715 0.4710 0.4711; H 0.8183 0.4665 0.4381; H 0.7658 0.3827 0.4667; H 0.3917 0.5065 0.3138; H 0.5847 0.5443 0.3455; H 0.4374 0.5447 0.3784; H 0.1220 0.4773 0.4471; H 0.1305 0.4852 0.3814; H 0.2908 0.5192 0.4348; H 0.4472 0.3000 0.5073; H 0.3288 0.3710 0.5256; H 0.5114 0.3963 0.5142; H 0.0436 0.3105 0.3697; H 0.0414 0.3215 0.4346; H 0.1558 0.2469 0.4210"}, "gas": {"Gd(C13H32N3Si2)(hmds)2": {"search": "The learned potential OrbMol-v2 relaxed 40 shaken starts, with any groups turned, and no other isomer tried. DFT relaxed the shape that it has in the crystal's start, and the potential's lowest. They ended within 0.3 kJ/mol.", "ligand_atoms_at_bonding_distance": "Gd has 4 N", "dipole_D": 3.77, "structure_Å": "Gd 0.487 0.414 -0.524; Si -3.477 -0.911 2.726; Si -1.508 -3.327 2.648; Si 1.354 -0.232 -3.602; Si 2.798 -2.083 -1.668; Si -0.840 3.748 -0.444; Si 2.140 3.202 -0.164; N -1.991 -1.693 2.147; N 0.018 -0.430 1.621; N -1.471 -0.805 -0.055; N 1.734 -0.766 -2.010; N 0.519 2.681 -0.419; C 1.684 -0.907 3.381; C 0.455 1.279 3.334; C -1.878 -2.488 -1.800; C -3.578 -0.703 -1.339; C 0.360 -0.221 3.028; C -2.504 -1.601 -0.718; C -3.348 0.930 2.401; C -3.628 -1.183 4.582; C -5.048 -1.581 1.935; C -0.219 -3.963 1.444; C -3.009 -4.460 2.573; C -0.830 -3.416 4.401; C 0.865 -1.608 -4.798; C -0.142 0.935 -3.425; C 2.724 0.765 -4.430; C 3.262 -2.060 0.163; C 2.009 -3.765 -2.010; C 4.404 -1.999 -2.660; C -2.337 2.846 -1.161; C -0.541 5.283 -1.504; C -1.333 4.340 1.281; C 2.372 4.360 1.308; C 2.926 4.039 -1.661; C -1.152 -0.979 1.242; C 3.154 1.625 0.178; H 1.660 -1.982 3.151; H 1.907 -0.786 4.453; H 2.517 -0.463 2.811; H 1.262 1.744 2.746; H 0.672 1.446 4.402; H -0.479 1.800 3.082; H -1.411 -1.871 -2.585; H -2.644 -3.122 -2.277; H -1.096 -3.139 -1.384; H -4.033 -0.035 -0.594; H -4.376 -1.313 -1.792; H -3.146 -0.072 -2.133; H -0.438 -0.654 3.658; H -2.985 -2.256 0.032; H -2.609 1.401 3.067; H -4.322 1.409 2.594; H -3.063 1.159 1.363; H -3.786 -2.238 4.853; H -4.500 -0.618 4.953; H -2.740 -0.819 5.121; H -5.092 -1.404 0.851; H -5.916 -1.072 2.388; H -5.173 -2.660 2.108; H -0.666 -4.186 0.463; H 0.217 -4.899 1.830; H 0.604 -3.249 1.288; H -3.785 -4.199 3.308; H -2.686 -5.491 2.793; H -3.470 -4.460 1.572; H 0.098 -2.842 4.532; H -0.602 -4.470 4.638; H -1.557 -3.061 5.147; H 1.718 -2.273 -5.007; H 0.537 -1.182 -5.761; H 0.046 -2.231 -4.404; H -1.016 0.467 -2.929; H -0.502 1.227 -4.425; H 0.098 1.879 -2.900; H 3.087 1.571 -3.772; H 2.373 1.227 -5.367; H 3.587 0.126 -4.676; H 3.956 -1.239 0.406; H 3.752 -3.006 0.447; H 2.377 -1.949 0.811; H 1.129 -3.928 -1.368; H 2.725 -4.579 -1.806; H 1.681 -3.861 -3.057; H 4.228 -2.129 -3.740; H 5.098 -2.796 -2.342; H 4.913 -1.032 -2.518; H -2.247 2.692 -2.248; H -3.256 3.428 -0.981; H -2.484 1.858 -0.695; H 0.244 5.931 -1.080; H -1.461 5.888 -1.579; H -0.233 5.011 -2.527; H -1.639 3.494 1.918; H -2.185 5.038 1.224; H -0.507 4.859 1.791; H 3.444 4.566 1.469; H 1.962 3.939 2.239; H 1.875 5.328 1.133; H 2.798 3.433 -2.572; H 4.007 4.197 -1.510; H 2.468 5.022 -1.852; H 2.775 1.029 1.032; H 4.184 1.904 0.455; H 3.244 0.963 -0.703"}}}, "run_times": ["r²SCAN single point on a molecule, to choose its spin, in VASP (105 atoms): 122 s on 32 vCPUs (AMD EPYC).", "rev-vdW-DF2 relaxation of a crystal and its cell in VASP (420 atoms): 10,860 s on 32 vCPUs (AMD EPYC).", "single points on a crystal, up to r²SCAN+rVV10, in VASP (420 atoms): 2,300 s on 32 vCPUs (AMD EPYC).", "single points on a crystal, up to PBE0, in VASP (420 atoms): 7,834 s on 32 vCPUs (AMD EPYC).", "rev-vdW-DF2 single point on a molecule in its crystal's shape, in VASP (105 atoms): 262 s on 32 vCPUs (AMD EPYC).", "a search of a molecule's shapes, with the learned potential OrbMol-v2 (105 atoms): 396 s on 8 vCPUs (Intel Xeon).", "rev-vdW-DF2 relaxation of a molecule in VASP, 2 runs (105 atoms): 1,371 to 2,395 s each on 32 vCPUs (AMD EPYC).", "single points on a molecule, up to r²SCAN+rVV10, in VASP (105 atoms): 627 s on 32 vCPUs (AMD EPYC).", "single points on a molecule, up to PBE0, in VASP (105 atoms): 603 s on 32 vCPUs (AMD EPYC)."]}